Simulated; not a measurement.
{"series": "added S, on bare W(110)", "what_changes": "the coverage", "about": "These values are gathered from the members' own records, and the series may have further members that aren't given here. A pair of members is compared in the methods that have both. The methods disagree on it if two put it in opposite orders, each by more than any stated margin, and it's otherwise too close to tell if one is within that margin. Signs are counted likewise. A percentage is null where the mean size is within the margin. Agreement between methods doesn't show that they're right.", "quantities": [{"quantity": "the mean energy of 1/2 S₂(g) → S(surface), in eV", "methods_and_checks": ["r²SCAN+rVV10, on the lowest structures that a search on learned potentials and DFT's relaxations found. A mean or a change counts from the starting surface. RPBE and rev-vdW-DF2 are single points on the r²SCAN+rVV10 structures and lattice, and of those only rev-vdW-DF2 has dispersion. The cell keeps the untreated lattice, so a modified layer can be strained. Energies have no zero-point, thermal or spin–orbit terms, and none is a barrier. Against measurements, r²SCAN+rVV10 overbound atoms on metals by a mean 12% of their bonds (28% for halogens), where RPBE erred by 5%, and its shifts of levels were off by 38%. Both missed our marks."], "members": [{"member": "1.2 per nm², or 1/12 for each (1×1) cell of the unreconstructed face", "note": "The added atoms lie on the surface, and break none of its back bonds.", "r²SCAN+rVV10": -4.09, "RPBE": -3.34, "rev-vdW-DF2": -3.79}, {"member": "3.5 per nm², or 1/4 for each (1×1) cell of the unreconstructed face", "note": "The added atoms lie on the surface, and break none of its back bonds.", "r²SCAN+rVV10": -4.2, "RPBE": -3.45, "rev-vdW-DF2": -3.93}, {"member": "4.7 per nm², or 1/3 for each (1×1) cell of the unreconstructed face", "note": "The added atoms lie on the surface, and break none of its back bonds.", "r²SCAN+rVV10": -4.06, "RPBE": -3.34, "rev-vdW-DF2": -3.82}, {"member": "7.1 per nm², or 1/2 for each (1×1) cell of the unreconstructed face", "note": "The added atoms lie on the surface, and break none of its back bonds.", "r²SCAN+rVV10": -3.9, "RPBE": -3.17, "rev-vdW-DF2": -3.67}, {"member": "10.6 per nm², or 3/4 for each (1×1) cell of the unreconstructed face", "note": "The added atoms lie on the surface, and break none of its back bonds.", "r²SCAN+rVV10": -3.34, "RPBE": -2.59, "rev-vdW-DF2": -3.18}, {"member": "14.2 per nm², or 1 for each (1×1) cell of the unreconstructed face", "note": "Back bonds broken in the cell: 6. Added atoms that lie beneath a neighbour: 1. Atoms other than H, N, O, S and halogens that lie over 1.2 Å from the starting places that they best match: 1 W (up to 4.3 Å; 1 lifted by over 1.5 Å, and at most 4.1).", "r²SCAN+rVV10": -2.64, "RPBE": -2.05, "rev-vdW-DF2": -2.54}], "agreement": {"margin": 0.03, "all methods": {"on_each_member's_sign": {"agree": 6, "disagree": 0}, "on_each_pair's_order": {"agree": 14, "disagree": 0, "too_close_to_tell": 1}}, "RPBE against r²SCAN+rVV10": {"on_each_member's_sign": {"agree": 6, "disagree": 0}, "on_each_pair's_order": {"agree": 14, "disagree": 0, "too_close_to_tell": 1}, "mean_difference": 0.715, "mean_absolute_difference_as_percent_of_the_mean_size": 19.3, "mean_absolute_difference_in_changes_between_members_as_percent_of_their_mean_size": 8.9}, "rev-vdW-DF2 against r²SCAN+rVV10": {"on_each_member's_sign": {"agree": 6, "disagree": 0}, "on_each_pair's_order": {"agree": 14, "disagree": 0, "too_close_to_tell": 1}, "mean_difference": 0.217, "mean_absolute_difference_as_percent_of_the_mean_size": 5.8, "mean_absolute_difference_in_changes_between_members_as_percent_of_their_mean_size": 13.1}}}, {"quantity": "the change of the work function, in eV", "methods_and_checks": [{"for": ["1.2 per nm², or 1/12 for each (1×1) cell of the unreconstructed face", "3.5 per nm², or 1/4 for each (1×1) cell of the unreconstructed face", "4.7 per nm², or 1/3 for each (1×1) cell of the unreconstructed face", "7.1 per nm², or 1/2 for each (1×1) cell of the unreconstructed face", "10.6 per nm², or 3/4 for each (1×1) cell of the unreconstructed face"], "about": "r²SCAN+rVV10, on the lowest structures that a search on learned potentials and DFT's relaxations found. A mean or a change counts from the starting surface. RPBE and rev-vdW-DF2 are single points on the r²SCAN+rVV10 structures and lattice, and of those only rev-vdW-DF2 has dispersion. The cell keeps the untreated lattice, so a modified layer can be strained. Energies have no zero-point, thermal or spin–orbit terms, and none is a barrier. Against measurements, r²SCAN+rVV10 overbound atoms on metals by a mean 12% of their bonds (28% for halogens), where RPBE erred by 5%, and its shifts of levels were off by 38%. Both missed our marks."}, {"for": ["14.2 per nm², or 1 for each (1×1) cell of the unreconstructed face"], "about": "r²SCAN+rVV10, on the lowest structures that a search on learned potentials and DFT's relaxations found. A mean or a change counts from the starting surface. RPBE and rev-vdW-DF2 are single points on the r²SCAN+rVV10 structures and lattice, and of those only rev-vdW-DF2 has dispersion. The cell keeps the untreated lattice, so a modified layer can be strained. Energies have no zero-point, thermal or spin–orbit terms, and none is a barrier. Against measurements, r²SCAN+rVV10 overbound atoms on metals by a mean 12% of their bonds (28% for halogens), where RPBE erred by 5%, and its shifts of levels were off by 38%. Both missed our marks. A rebuilt layer's shift of levels depends on the structure that its search ended in, which all the methods share. In 76 such layers a second search moved it by a mean 22% (0.24 eV) in r²SCAN+rVV10, and by up to 2 eV, with a change of sign. It moved 78 plain overlayers' shifts by a mean 4%, and seven of those by 0.05 to 0.5 eV."}], "members": [{"member": "1.2 per nm², or 1/12 for each (1×1) cell of the unreconstructed face", "r²SCAN+rVV10": -0.01, "RPBE": 0.01, "rev-vdW-DF2": -0.01}, {"member": "3.5 per nm², or 1/4 for each (1×1) cell of the unreconstructed face", "r²SCAN+rVV10": -0.09, "RPBE": -0.04, "rev-vdW-DF2": -0.08}, {"member": "4.7 per nm², or 1/3 for each (1×1) cell of the unreconstructed face", "r²SCAN+rVV10": 0.04, "RPBE": 0.1, "rev-vdW-DF2": 0.05}, {"member": "7.1 per nm², or 1/2 for each (1×1) cell of the unreconstructed face", "r²SCAN+rVV10": 0.01, "RPBE": 0.08, "rev-vdW-DF2": 0.03}, {"member": "10.6 per nm², or 3/4 for each (1×1) cell of the unreconstructed face", "r²SCAN+rVV10": 0.11, "RPBE": 0.14, "rev-vdW-DF2": 0.11}, {"member": "14.2 per nm², or 1 for each (1×1) cell of the unreconstructed face", "r²SCAN+rVV10": 1.54, "RPBE": 1.53, "rev-vdW-DF2": 1.37}], "agreement": {"margin": 0.03, "all methods": {"on_each_member's_sign": {"agree": 4, "disagree": 0, "too_close_to_tell": 2}, "on_each_pair's_order": {"agree": 13, "disagree": 0, "too_close_to_tell": 2}}, "RPBE against r²SCAN+rVV10": {"on_each_member's_sign": {"agree": 4, "disagree": 0, "too_close_to_tell": 2}, "on_each_pair's_order": {"agree": 13, "disagree": 0, "too_close_to_tell": 2}, "mean_difference": 0.0367, "mean_absolute_difference_as_percent_of_the_mean_size": 13.3, "mean_absolute_difference_in_changes_between_members_as_percent_of_their_mean_size": 6.3}, "rev-vdW-DF2 against r²SCAN+rVV10": {"on_each_member's_sign": {"agree": 4, "disagree": 0, "too_close_to_tell": 2}, "on_each_pair's_order": {"agree": 13, "disagree": 0, "too_close_to_tell": 2}, "mean_difference": -0.0217, "mean_absolute_difference_as_percent_of_the_mean_size": 11.7, "mean_absolute_difference_in_changes_between_members_as_percent_of_their_mean_size": 11.6}}}, {"quantity": "the energy to take off W(g), in eV", "methods_and_checks": ["r²SCAN+rVV10. Each value is one local removal from the lowest structure that a search found, with ligands from within 5 Å. What stays behind was only relaxed, so a value is an upper bound, and can jump by several eV between members with the atom that was within reach and how well its hole heals. All the methods share those structures, so their agreement doesn't make such a jump a trend in etching. None has been checked against a measurement. RPBE and rev-vdW-DF2 are single points on the r²SCAN+rVV10 structures and lattice, and of those only rev-vdW-DF2 has dispersion. The cell keeps the untreated lattice, so a modified layer can be strained. Energies have no zero-point, thermal or spin–orbit terms, and none is a barrier."], "members": [{"member": "1.2 per nm², or 1/12 for each (1×1) cell of the unreconstructed face", "note": "Bonds cut: 6 W–W and 1 W–S.", "r²SCAN+rVV10": 10.02, "RPBE": 9.03, "rev-vdW-DF2": 10.15}, {"member": "3.5 per nm², or 1/4 for each (1×1) cell of the unreconstructed face", "note": "Bonds cut: 6 W–W and 1 W–S.", "r²SCAN+rVV10": 9.84, "RPBE": 8.8, "rev-vdW-DF2": 10.0}, {"member": "4.7 per nm², or 1/3 for each (1×1) cell of the unreconstructed face", "note": "Bonds cut: 6 W–W and 1 W–S.", "r²SCAN+rVV10": 9.51, "RPBE": 8.51, "rev-vdW-DF2": 9.75}, {"member": "7.1 per nm², or 1/2 for each (1×1) cell of the unreconstructed face", "note": "Bonds cut: 6 W–W and 2 W–S.", "r²SCAN+rVV10": 9.17, "RPBE": 8.21, "rev-vdW-DF2": 9.49}, {"member": "10.6 per nm², or 3/4 for each (1×1) cell of the unreconstructed face", "note": "Bonds cut: 6 W–W and 3 W–S. With the rest in its lowest known form it would be 8.94 eV in r²SCAN+rVV10.", "r²SCAN+rVV10": 9.1, "RPBE": 8.06, "rev-vdW-DF2": 9.34}], "agreement": {"margin": 0.03, "all methods": {"on_each_member's_sign": {"agree": 5, "disagree": 0}, "on_each_pair's_order": {"agree": 10, "disagree": 0}}, "RPBE against r²SCAN+rVV10": {"on_each_member's_sign": {"agree": 5, "disagree": 0}, "on_each_pair's_order": {"agree": 10, "disagree": 0}, "mean_difference": -1.01, "mean_absolute_difference_as_percent_of_the_mean_size": 10.6, "mean_absolute_difference_in_changes_between_members_as_percent_of_their_mean_size": 8.4}, "rev-vdW-DF2 against r²SCAN+rVV10": {"on_each_member's_sign": {"agree": 5, "disagree": 0}, "on_each_pair's_order": {"agree": 10, "disagree": 0}, "mean_difference": 0.218, "mean_absolute_difference_as_percent_of_the_mean_size": 2.3, "mean_absolute_difference_in_changes_between_members_as_percent_of_their_mean_size": 18.3}}}]}